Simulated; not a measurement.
{"step": "CHNH2* → CHNH* + H*", "face": "TaSi₂(10-12)", "about": "Part of a network of reactions for the thermal atomic layer deposition of TaSi2 on itself. The slab was cut from the crystal at rev-vdW-DF2's lattice (a = 4.800, c = 6.586 Å), and is 7.6 Å thick, with its lowest 52% of atoms held and Si outermost. In rev-vdW-DF2 it had the lowest surface energy of 24 endings of 6 low-index faces that aren't polar, each in its smallest cell, at chemical potentials midway between those of the film's equilibria with its two neighbouring solids. In rev-vdW-DF2's tests of this slab with Cl, CO and an adatom, a finer k-mesh than the energies' moved an energy of adsorption by up to 0.009 eV (0.6%), a wider cell (where the site was the same) by 0.01 eV (0.7%), and more held layers by 0.06 eV (3.8%), where the percentages are of those energies' mean size.", "method": "Plane-wave PAW DFT in our DFT code. rev-vdW-DF2 made the structures and vibrations, from starts that learned potentials proposed, and r²SCAN+rVV10, optB88-vdW and RPBE are single points on those structures. optB88-vdW is close kin to rev-vdW-DF2, so their agreement shows little, and RPBE has no dispersion, so it binds large fragments too weakly. A star marks what is adsorbed. Each fragment is alone in its cell on a clean face, where a film that grows is crowded and rough. Energies are electronic, with no zero-point energy unless they say so. The slab is Ta27Si60, with its lowest 45 atoms held, in a cell of 1.53 nm² by 22.5 Å, with a dipole correction. Its k-mesh is 2×2 shifted for structures and 3×3 shifted for energies, which are extrapolated from a Gaussian smearing of 0.2 eV. Each energy had a search for lower electronic states. rev-vdW-DF2's also tested for a magnet, and the other methods have spin only where it found one. Wavenumbers are with the slab held still, so by the reduced mass the stretch of a bond to one of its atoms is too low, by up to about half where that atom is much the lighter. Reactants and products are each at their lowest found, and apart, from runs that aren't among those timed here. Atoms count as bonded within 1.22 times the sum of their covalent radii plus 0.1 Å, and hollows of different stacking aren't told apart.", "search": "The learned potential PET-MAD began 18 scans and 40 guesses with the bonds half made, and refined the lowest, which it also tried at 24 other places. Another learned potential climbed from 32 copies of the lowest tops. DFT tried 3 of the lowest paths, and a lower one may exist. Moves between sites and conformers are taken to be faster than the step. One calculator jumped between all these structures, which is the likely cause of any warning on its trajectory's energy.", "known_errors": ["Against 15 barriers of small molecules on Ru, Rh, Ir and NiAl, derived from measurements (three are those of functionals that match molecular beams, one of them RPBE), the mean absolute error was 0.41 eV (46% of the mean size) in rev-vdW-DF2, 0.50 (55%) in r²SCAN+rVV10, 0.35 (39%) in optB88-vdW and 0.16 (18%) in RPBE. On average rev-vdW-DF2 put the 7 from the gas 0.56 eV (77%) too low, the 5 splittings on the surface 0.29 eV (31%) too low and the 3 recombinations 0.28 eV (22%) too high. In rev-vdW-DF2, 29 differences between them of over 0.2 eV (0.87 on average) were 58% off, and 86% had the right sign. So rev-vdW-DF2 missed our pass mark (0.2 eV and 25%, with differences under 50% off and 85% right in sign). RPBE met it. Trends between faces are barely tested. No measured case had a halogen, a precursor or a large ligand, or was on Mo or a silicide.", "A random 162 steps were searched again on PET-MAD alone, about three times as hard and from another seed. In rev-vdW-DF2 its top was over 0.1 eV lower (about 14% of a typical barrier) in 24, and that much higher in 11. Only 10 of the lower ones were converged saddles that lead to the products, and those were at most 0.5 eV lower.", "As a test of the program alone, VASP made r²SCAN+rVV10 single points on the same structures for 1099 steps of smaller fragments without spin. Its barriers differed from our DFT code's by a mean 0.004 eV (0.6% of their mean size), and by at most 0.03."], "outcome": "The top is a saddle that was converged on DFT's forces, with a negative curvature along its mode. DFT relaxations from its two sides gave the structures before and after it. Those could stop at 0.05 eV/Å, so either may be a shelf and no true minimum.", "top_above_the_reactants_eV": {"rev-vdW-DF2": 0.99, "r²SCAN+rVV10": 1.08, "optB88-vdW": 1.01, "RPBE": 1.03, "range": "0.09 eV, 9% of their mean size (0.09 eV without RPBE)"}, "reaction_energy_eV": {"rev-vdW-DF2": -0.31, "r²SCAN+rVV10": -0.36, "optB88-vdW": -0.25, "RPBE": -0.2, "range": "0.16 eV, 57% of their mean size (0.11 eV without RPBE)", "signs": "agree"}, "rates": {"about": "By transition-state theory, at kT/h over the highest in free energy of the top and the two sides, with no tunnelling, diffusion or count of equivalent paths. Where two fragments meet, a constant is per site, and is to be multiplied by both coverages. The adsorbate's atoms vibrate harmonically on a rigid slab, with imaginary modes and those under 50 cm⁻¹ raised to that, which understates the entropy of what is loosely bound.", "°C": [200, 300, 400], "forward": {"rev-vdW-DF2_zero_point_change_to_the_top_eV": -0.23, "rev-vdW-DF2_prefactor_over_the_top_at_300_°C_per_s": "8.8e+12", "log10_rate_constant_per_s": {"rev-vdW-DF2": [4.8, 6.3, 7.3], "r²SCAN+rVV10": [3.8, 5.5, 6.7], "optB88-vdW": [4.6, 6.1, 7.2], "RPBE": [4.3, 5.9, 7.0], "range": [1.0, 0.8, 0.6], "range_without_RPBE": [1.0, 0.8, 0.6]}}, "backward": {"rev-vdW-DF2_zero_point_change_to_the_top_eV": -0.09, "rev-vdW-DF2_prefactor_over_the_top_at_300_°C_per_s": "1.9e+13", "log10_rate_constant_per_s": {"rev-vdW-DF2": [0.2, 2.6, 4.2], "r²SCAN+rVV10": [-1.2, 1.4, 3.2], "optB88-vdW": [0.7, 3.0, 4.6], "RPBE": [1.0, 3.2, 4.8], "range": [2.2, 1.8, 1.6], "range_without_RPBE": [1.9, 1.6, 1.4]}}}, "in_rev-vdW-DF2": {"apart": {"CHNH2*": "C to 1 Si and 2 Ta; N to 1 Ta", "CHNH*": "C to 1 Si and 1 Ta; N to 1 Si and 1 Ta", "H*": "H to 1 Si and 1 Ta"}, "along_the_path": {"before": {"eV_against_the_top_on_the_structures_mesh": -0.99, "parting_N3–H5_Å": 1.03, "bonded": "C to 1 Si and 2 Ta; N to 1 Ta"}, "top": {"eV_against_the_top_on_the_structures_mesh": 0.0, "parting_N3–H5_Å": 1.6, "bonded": "C to 1 Si and 2 Ta; N to 1 Ta; H to 1 Si"}, "after": {"eV_against_the_top_on_the_structures_mesh": -0.92, "parting_N3–H5_Å": 3.43, "bonded": "C to 1 Si and 1 Ta; N to 1 Ta; H to 1 Si and 1 Ta"}}, "at_the_top": {"bonds_to_the_slab_Å": {"C1–Si(s)": [1.92], "C1–Ta(s)": [2.5, 2.53], "N3–Ta(s)": [2.11], "H5–Si(s)": [1.76]}, "own_bonds_Å": {"C1–H2": 1.1, "C1–N3": 1.43, "N3–H4": 1.02}, "bader_charge_e": -1.45, "bader_charges_e": {"C1": -0.65, "H2": 0.04, "N3": -1.08, "H4": 0.38, "H5": -0.14}, "work_function_eV": {"clean": 4.94, "with_it": 4.61}, "d_band_centre_of_the_bonded_atoms_when_clean_eV": 0.59, "largest_move_of_a_slab_atom_Å": 1.08, "wavenumbers_cm-1": "1168i 234 286 331 480 488 625 657 792 957 1073 1169 1251 2951 3383", "structure_Å": "C1 0.00 0.00 0.42; H2 -0.24 0.77 1.16; N3 1.22 -0.70 0.69; H4 1.63 -0.49 1.60; H5 1.43 -2.28 0.67; Ta(s) -1.00 1.23 -1.56; Ta(s) 1.97 0.12 -1.11; Si(s) -1.41 -1.19 -0.11; Si(s) 1.01 -3.85 -0.01"}}, "doubts": ["Some of these results are doubtful; see the notes after them."], "notes_on_the_results": {"doubts": ["CHNH2* moves an atom of the slab by 1.07 Å, so it doesn't simply lie on the face as that was cut.", "The top moves an atom of the slab by 1.08 Å, so it doesn't simply lie on the face as that was cut."]}, "run_times": ["a search for a fragment's poses with the learned potential PET-MAD (92 atoms): 151 s on 16 vCPUs (AMD EPYC).", "a search for a step's saddles with the learned potential PET-MAD (92 atoms): 590 s on 16 vCPUs (AMD EPYC).", "rev-vdW-DF2 search for a saddle and its ends in our DFT code, with the learned potential PET-MAD choosing the steps (92 atoms): 1,700 s on 16 vCPUs (Intel Xeon).", "rev-vdW-DF2 relaxation of a slab in our DFT code (87 atoms): 36 s on 16 vCPUs (AMD EPYC).", "rev-vdW-DF2 single point on a slab in our DFT code, with a search for lower electronic states, 3 runs (87 to 92 atoms): 24 to 333 s each on 16 vCPUs (AMD EPYC).", "r²SCAN+rVV10 single point on a slab in our DFT code, with a search for lower electronic states, 2 runs (87 to 92 atoms): 109 to 184 s each on 16 vCPUs (AMD EPYC).", "optB88-vdW single point on a slab in our DFT code, with a search for lower electronic states, 2 runs (87 to 92 atoms): 45 to 68 s each on 16 vCPUs (AMD EPYC).", "RPBE single point on a slab in our DFT code, with a search for lower electronic states, 2 runs (87 to 92 atoms): 39 to 57 s each on 16 vCPUs (AMD EPYC).", "searches for saddles and their ends with a learned potential, and not DFT (92 atoms): 18 s on one shared H100.", "rev-vdW-DF2 force constants of an adsorbate by finite differences in our DFT code (92 atoms): 1,707 s on 16 vCPUs (Intel Xeon)."]}